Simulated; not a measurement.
{"formula": "NaLaFeWO6", "space_group": "P2_1", "property": "effective masses", "method": {"name": "r²SCAN+U without spin–orbit coupling or phonons, as the bare bands' conductivity masses, averaged over each edge's carriers at 300 K", "program": "The DFT code and BoltzTraP2 26.3.1"}, "notes": ["A carrier's mass is the harmonic mean over directions.", "The distance to the next band is the least at one k-point, among the states within 0.1 eV of the edge.", "Spin–orbit coupling on its heavy atoms can change the masses markedly.", "The moments are held in their order, which a real crystal may have lost at 300 K. Another order, even of nearly the same energy, can halve or double a heavy mass.", "Values are capped at 50 mₑ. A heavier mass is only rough, and the interpolation's noise can make it far too light.", "These masses can depend strongly on the U, and with the same U two codes differed by a quarter in one of our tests. Real carriers in such a crystal may hop as small polarons, which are left out.", "The remaining notes are on the crystal's structure and ground state.", "In our tests on oxides, the gap in r²SCAN with a U missed measured ones by 0.5 eV on average, and was about as often too wide as too narrow.", "With spin–orbit coupling a gap in r²SCAN+U is usually too narrow, so it needn't be nearer the real one than the gap without.", "r²SCAN+U can choose the wrong magnetic order, or give one to a crystal that really has none."], "caution": "Some of these results are doubtful; see the notes after them.", "structure": {"cell": {"a": 5.594, "b": 5.629, "c": 7.818, "beta": 90.08}, "sites": [["Na", "2a", 0.2411, 0, 0.4997], ["La", "2a", 0.2555, 0.9378, -0.0006], ["Fe", "2a", 0.2506, 0.47, 0.2545], ["W", "2a", 0.2489, 0.4728, 0.7312], ["O", "2a", 0.0198, 0.777, 0.2804], ["O", "2a", 0.0629, 0.7508, 0.718], ["O", "2a", 0.1717, 0.4879, 0.9963], ["O", "2a", 0.3349, 0.4523, 0.507], ["O", "2a", 0.4556, 0.2117, 0.8018], ["O", "2a", 0.485, 0.1786, 0.1981]], "relaxed_in": "r²SCAN+U (U = 2.5 eV on Fe and 3 eV on W)", "starting_structure": "a calculated one from the Materials Project"}, "values": {"electron_mass_mₑ": 13, "electron_masses_by_direction_mₑ": {"along c": 9.8, "along b": 13, "along a": 18}, "electron_density_of_states_mass_mₑ": 13, "effective_density_of_conduction_states_at_300_K_per_cm3": 1.2e+21, "distance_to_the_next_conduction_band_of_its_spin_eV": 0.0, "hole_mass_mₑ": 6.6, "hole_masses_by_direction_mₑ": {"along b": 2.2, "at 26° from the normal to the bc plane": "over 50", "at 10° from [10−1]": "over 50"}, "hole_density_of_states_mass_mₑ": 15, "effective_density_of_valence_states_at_300_K_per_cm3": 1.5e+21, "distance_to_the_next_valence_band_of_its_spin_eV": 0.0}, "ground_state": {"method": "r²SCAN+U", "program": "dft", "energy_above_hull_meV_per_atom": 0, "magnetic_order": "antiferromagnetic"}, "notes_on_the_results": {"notes": ["Holes: 2.19 mₑ along b, 1400 at 26° from the normal to the bc plane and 1500 at 10° from [10−1], with a harmonic mean of 6.56. Their density-of-states mass, with all bands and valleys, is 15.1 mₑ. Two bands of one spin meet at the edge.", "The magnetic cell is twice as large as the crystal's primitive cell. That folds the bands, so the next band can be the same one, brought from another wavevector.", "The remaining notes are on the crystal's structure and ground state.", "The lowest calculated mixture of competing phases rests on the fitted energy of Fe, with which that metal's compounds are usually off by 0.1 eV for each of its atoms, and seldom by over 0.3. Alloys and other metal-rich compounds of Fe are left out in r²SCAN+U, and one of them might lower the mixture.", "The ground state's band edges weren't searched for again with spin–orbit coupling, so its gap with that may be too wide."], "on_the_method": {"known_error": "We have no test on magnets or on bands as narrow as its electrons' and holes', whose masses depend strongly on the functional and the U, and whose real carriers often hop as small polarons."}}, "run_times": {"this_property": ["r²SCAN+U single point with band energies, 6 runs (40 atoms, 80 k-points, spin-polarised): from 43 s (bands at 2 k-points) to 9.2 min (bands at 320 k-points) on 16 vCPUs (AMD EPYC), summing to 28 min.", "BoltzTraP2, band interpolation and Boltzmann transport (40 atoms, 24 bands, 279 irreducible k-points): 7 s on 4 vCPUs (AMD EPYC).", "Together these used 7.5 vCPU-hours."]}}